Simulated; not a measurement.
{"formula": "Ca2Cu4AlGe3", "space_group": "P-4m2", "property": "orbital make-up of the electronic states", "method": {"name": "r²SCAN, with Löwdin's projections of the states", "program": "our DFT code", "known_error": "In our tests on 61 crystals, our DFT code and VASP agreed within 0.05 eV on a centre and 1 point on a share nine times in ten, but another choice of orbitals often changes a share by 10 to 60% of itself, and typically moves a centre by 0.1 eV, or by 0.3 for an early metal's d and 0.7 for a metal's p."}, "notes": ["Our DFT code projects the states on free atoms' orbitals, made orthogonal by Löwdin's method, and our own script averages over energy, so counts and shares are approximate.", "A shell's centre is the mean energy of the middle 80% of its filled states, over all its element's atoms, and its marks are the means around their 10% and 90% points. Its count includes its share of the bonds, so a formally empty shell has one too.", "Energies are from the Fermi level, and states are counted down to −12 eV, or −17 for Al 3p, Ge 4s and Ge 4p. A shell may have gaps between its marks, so its centre is a mean and needn't be a level. Weight in a distant band can pull a mark far out, and the centre too.", "Densities of states are of both spins, and are converged to about 5%, except beside narrow peaks and in dips. Those at the Fermi level are averaged over about 0.1 eV, so beside a steep edge they take in its tail.", "The rest of the states lies in shells that aren't named, such as most elements' outer s, or in no orbital, as between the atoms. Most metals' empty p shells aren't projected on, so their neighbours' counts and shares take in part of that weight.", "The empty d shell of Ca is projected on for the shares, and not for the counts.", "The d shell of Ca is wide enough to take in part of the neighbours' states, so its weight at the Fermi level can be too high."], "values": {"filled_shells": {"Cu 3d": {"electrons_per_atom": 9.7, "centre_eV": -3.48, "lower_mark_eV": -4.4, "upper_mark_eV": -2.4}, "Al 3p": {"electrons_per_atom": 2.5, "centre_eV": -3.38, "lower_mark_eV": -9.1, "upper_mark_eV": -0.5}, "Ge 4s": {"electrons_per_atom": 1.6, "centre_eV": -8.76, "lower_mark_eV": -10.4, "upper_mark_eV": -3.0}, "Ge 4p": {"electrons_per_atom": 3.6, "centre_eV": -2.94, "lower_mark_eV": -5.6, "upper_mark_eV": -0.5}}, "states_at_the_fermi_level_per_eV_per_atom": 0.36, "mean_states_per_eV_per_atom_in_ranges_from_the_fermi_level": {"−1.5 to 0 eV": 0.46, "−0.3 to 0 eV": 0.38, "0 to 0.3 eV": 0.35, "0 to 1.5 eV": 0.27}, "shares_at_the_fermi_level_percent": {"Ge 4p": 43, "Ca 3d": 18, "Cu 3d": 15, "Al 3p": 10, "Ge 4s": 3, "the rest": 12}, "states_at_the_fermi_level_per_eV_per_atom_of_its_element": {"Ca 3d": 0.32, "Cu 3d": 0.13, "Al 3p": 0.34, "Ge 4s": 0.034, "Ge 4p": 0.51}}, "structure": {"cell": {"a": 4.062, "c": 10.364}, "sites": [["Ca", "2g", 0, 0.5, 0.2417], ["Cu", "1a", 0, 0, 0], ["Cu", "1b", 0.5, 0.5, 0], ["Cu", "2g", 0, 0.5, 0.637], ["Al", "1c", 0.5, 0.5, 0.5], ["Ge", "1d", 0, 0, 0.5], ["Ge", "2g", 0, 0.5, 0.8693]], "relaxed_in": "r²SCAN", "starting_structure": "a calculated one from the Alexandria database"}, "ground_state": {"method": "r²SCAN", "program": "our DFT code", "energy_above_hull_meV_per_atom": 43, "magnetic_order": "none"}, "notes_on_the_results": {"notes": ["Within 1.5 eV of the Fermi level the density of states, per eV and atom and averaged over about 0.1 eV, is highest (0.53) at −1.25 eV. Within 1.5 eV of the Fermi level it is lowest (0.18) at +1.20 eV."]}, "run_times": {"this_property": ["Our DFT code, r²SCAN single point with density of states, 2 runs (10 atoms, 324 k-points, 1,792-point k-mesh for the density of states): 44 to 66 s each on 16 vCPUs (Intel Xeon).", "Of these, the runs added for the analysis of the shells (methods run: r²SCAN) used 18 vCPU-minutes.", "Of these, the runs added for the analysis of the Fermi level (methods run: r²SCAN) used 12 vCPU-minutes.", "A calculation may also rest on runs that weren't added for it."]}}